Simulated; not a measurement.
{"formula": "Cs3Ca2CdCl9", "space_group": "P-3m1", "property": "effective masses", "method": {"name": "r²SCAN+rVV10 without spin–orbit coupling or phonons, as the bare bands' conductivity masses, averaged over each edge's carriers at 300 K", "program": "The DFT code and BoltzTraP2 26.3.1", "known_error": "In our tests against HSE06 with spin–orbit coupling, r²SCAN's mean masses were 8% off for the electrons of 12 semiconductors and 13% off for the holes of nine, which were mostly too light."}, "notes": ["A carrier's mass is the harmonic mean over directions.", "The distance to the next band is the least at one k-point, among the states within 0.1 eV of the edge.", "Spin–orbit coupling splits a degenerate valence top, and can make the holes' density-of-states mass lighter.", "The remaining notes are on the crystal's structure and ground state.", "The gap of a halide in r²SCAN+rVV10 is typically 25 to 35% too narrow, by our tests."], "structure": {"cell": {"a": 7.516, "c": 9.21}, "sites": [["Cs", "1a", 0, 0, 0], ["Cs", "2d", "1/3", "2/3", 0.3354], ["Ca", "2d", "1/3", "2/3", 0.83], ["Cd", "1b", 0, 0, 0.5], ["Cl", "3e", 0.5, 0, 0], ["Cl", "6i", 0.1639, 0.8361, 0.6632]], "relaxed_in": "r²SCAN+rVV10", "starting_structure": "a calculated one from the Alexandria database"}, "values": {"electron_mass_mₑ": 0.76, "electron_masses_by_direction_mₑ": {"in the ab plane": 0.74, "along c": 0.81}, "electron_density_of_states_mass_mₑ": 0.69, "effective_density_of_conduction_states_at_300_K_per_cm3": 1.4e+19, "conduction_bottom_at": "Γ", "distance_to_the_next_conduction_band_eV": 1.18, "hole_mass_mₑ": 2.4, "hole_masses_by_direction_mₑ": {"in the ab plane": 2.4, "along c": 2.4}, "hole_density_of_states_mass_mₑ": 8.6, "effective_density_of_valence_states_at_300_K_per_cm3": 6.4e+20, "valence_top_at": "A", "distance_to_the_next_valence_band_eV": 0.0}, "ground_state": {"method": "r²SCAN+rVV10", "program": "dft", "energy_above_hull_meV_per_atom": 0, "magnetic_order": "none"}, "notes_on_the_results": {"notes": ["Three bands meet at the valence top, to within 5 meV."]}, "run_times": {"this_property": ["r²SCAN+rVV10 single point with band energies, 6 runs (15 atoms, 18 k-points): from 7 s (bands at 42 k-points) to 33 s (bands at 320 k-points) on 16 vCPUs, summing to 1.7 min.", "BoltzTraP2, band interpolation and Boltzmann transport (15 atoms, 10 bands, 432 irreducible k-points): 10 s on 4 vCPUs (Intel Xeon).", "Together these used 28 vCPU-minutes."]}}